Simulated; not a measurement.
{"formula": "BaPd3P2", "space_group": "C2/m", "property": "optical response and colour of a metal", "method": {"name": "r²SCAN", "program": "dft", "known_error": "In our tests on 21 metals, its reflectance near 633 nm missed the measured one by 4 percentage points in the median, but by 19 to 28 in copper, TiN and AuAl₂, and in an earlier test by 38 in VN."}, "notes": ["The spectrum is that of independent particles, without local fields or spin–orbit coupling. The free electrons' damping isn't calculated, but taken as 0.1 eV. The transitions between bands are smeared by 0.1 eV, and their lifetimes, which would smooth peaks and dips, are left out.", "A reflectance is a flat surface's at normal incidence, and the colour is that of its mirror reflection in daylight. They and ε are means over polarisations. The film is free-standing and has that mean ε, and the sunlight is AM1.5G. The sphere is far smaller than the wavelength, and a value for a range is a mean over photon energy.", "The lowest plasmon is taken as the first energy at which ε₁ rises through zero with an ε₂ under 2, or under 5 if that zero is sharp. The strongest peak of energy loss can lie far higher. Over 8 eV ε₁ often grazes zero, so the plasmon can be many eV wide, and another zero could have counted. Its energy hasn't been tested against measurement."], "structure": {"cell": {"a": 15.552, "b": 4.084, "c": 7.566, "beta": 112.76}, "sites": [["Ba", "4i", 0.1606, 0, 0.0696], ["Pd", "4i", 0.0447, 0, 0.3487], ["Pd", "4i", 0.3158, 0, 0.5634], ["Pd", "4i", 0.4111, 0, 0.3247], ["P", "4i", 0.1767, 0, 0.6437], ["P", "4i", 0.483, 0, 0.8412]], "relaxed_in": "r²SCAN", "starting_structure": "a guess, made by putting other elements into a known structure and scaling its cell"}, "values": {"unscreened_plasma_energy_of_free_electrons_eV": 2.99, "least_unscreened_plasma_energy_over_polarisations_eV": 2.25, "polarisation_of_plasmon_and_onset": "in the direction in which the crystal conducts best", "lowest_plasmon_eV": 12.94, "interband_onset_eV": null, "reflectance_percent": {"450 nm": 39, "550 nm": 41, "633 nm": 50, "650 nm": 51}, "permittivity_at_633_nm": {"ε1": -2.5, "ε2": 10}, "interband_ε2": {"0.5 eV": 70, "0.75 eV": 44, "1 eV": 34, "1.25 eV": 25, "1.5 eV": 17, "2 eV": 10, "3 eV": 7.9, "5 eV": 6.1}, "plasmonic_quality_−ε1/ε2_at_633_nm": 0.24, "colour_CIELAB": {"L*": 72, "a*": 5, "b*": 5, "C*": 6}, "sunlight_absorbed_by_an_opaque_piece_percent": 45, "daylight_through_a_10_nm_film_percent": 42, "width_of_hyperbolic_range_eV": 0.0, "absorption_of_a_small_sphere_in_water_um2_per_um3": {"400 to 700 nm": 24, "700 to 1350 nm": 6.9}, "mean_interband_ε2_from_800_to_2500_nm": 35}, "ground_state": {"method": "r²SCAN", "program": "dft", "energy_above_hull_meV_per_atom": 49, "magnetic_order": "none"}, "notes_on_the_results": {"notes": ["The free electrons' plasma energy is 2.99 eV (3.8 along b, 2.7 along c and 2.2 perpendicular to the bc plane). The plasmon is given for light polarised in the direction in which the crystal conducts best. That polarisation's ε₁ first rises through zero at 2.33 eV, but with an ε₂ of 7.4 that is too damped to count as a plasmon. The lowest zero that is sharp, or has little loss, is the plasmon at 12.94 eV.", "For light polarised in the direction in which the crystal conducts best, the ε₂ of the transitions between bands is already over 1 at 0.3 eV, the lowest energy that is looked at, so no onset is given. A clear window, in which it stays under 1 just above the plasmon, is looked for only where the plasmon lies under 5 eV.", "At 633 nm, by axis, ε is −6.4 + 11i at 29° from c, −2.9 + 8.7i along b and 1.9 + 11i at 51° from a. Depending on the polarisation, the reflectance runs from 42 to 59%, a contrast of 17 points.", "The absorption of a small sphere of it in water has no strong, clear peak between 0.5 and 5 eV, but rises to 49 μm² per μm³ by 5 eV. The sphere's plasmon needs ε₁ near −3.5 and a small ε₂.", "From 1.66 eV to 3.07 eV, ε₁ is negative for one polarisation and positive for another, and that is the widest of several such stretches. But to count as hyperbolic it has to be larger in size than ε₂ in both, and no such range is 0.05 eV wide. Within that stretch it comes nearest at 2.18 eV, where ε is −2.8 + 9.4i at 32° from a and 3.0 + 10i at 55° from c."]}, "run_times": {"this_property": ["r²SCAN single point with independent-particle optics (12 atoms, 288 k-points, 144-point k-mesh for the optics, 181 bands, k·p interpolation between the k-points): 59 s on 16 vCPUs (AMD EPYC)."]}}